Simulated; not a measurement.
{"formula": "ZrAu2Zn6", "space_group": "C2/m", "property": "relaxed structure and formation energy", "method": {"name": "r²SCAN", "program": "our DFT code", "known_error": "On alloys and other crystals with few anions or none in our tests, it missed measured formation enthalpies by 0.05 eV per atom and volumes by 1.5% on average. Its competing phases and elements may have used any of our builds. Put on one zero, their energies agreed within 0.13 meV per atom in nine of ten, but about one magnetic run in fifty ended in another state."}, "notes": ["DFT took every step of the relaxation. No distortion of lower symmetry was looked for, except any that an order of spins or orbitals brings, so the crystal may be unstable against one.", "The values with spin–orbit coupling rest on a further run, with no atom moved. All the others leave it out. In our tests on six compounds, our DFT code and VASP differed by 0.01 eV per atom on average in the coupling's effect on the formation energy.", "The hull is built from a list of measured and predicted phases of these elements, in the same method. Most of those were relaxed by a learned potential and then loosely by DFT, which in a few left the potential's cell as it was.", "In our tests the cohesive energies of 22 transition metals missed by 0.4 eV per atom on average, and a compound carries its elements' errors in proportion.", "The states at the Fermi level are averaged over about 0.1 eV.", "A label such as Zn1 counts that element's sites, in the structure's order.", "The formation energy is relative to ω-Zr (lower in r²SCAN than its usual form), fcc Au and hcp Zn.", "Our list of phases has no other structure of this formula, so none was compared."], "caution": "Some of these results are doubtful; see the notes after them.", "structure": {"cell": {"a": 8.404, "b": 4.222, "c": 8.352, "beta": 106.65}, "sites": [["Zr", "2a", 0, 0, 0], ["Au", "4i", 0.2964, 0, 0.7936], ["Zn", "4i", 0.0237, 0, 0.3521], ["Zn", "4i", 0.3387, 0, 0.4629], ["Zn", "4i", 0.3732, 0, 0.1535]], "relaxed_in": "r²SCAN", "before_relaxation": {"source": "a calculated one from the Alexandria database", "space_group": "C2/m", "cell": {"a": 8.5, "b": 4.237, "c": 8.508, "beta": 105.8}, "sites": [["Zr", "2a", 0, 0, 0], ["Au", "4i", 0.2998, 0, 0.7901], ["Zn", "4i", 0.0225, 0, 0.3489], ["Zn", "4i", 0.3389, 0, 0.4629], ["Zn", "4i", 0.3668, 0, 0.1468]]}}, "values": {"formation_energy_eV_per_atom": -0.215, "energy_above_hull_meV_per_atom": 65, "cohesive_energy_eV_per_atom": 2.59, "band_gap_eV": 0.0, "states_at_fermi_level_per_eV_per_atom": 0.3, "unenhanced_sommerfeld_coefficient_mJ_per_K2_per_mol_of_atoms": 0.72, "density_g_per_cm3": 10.26, "volume_Å3_per_atom": 15.77, "magnetic_order": "none", "formation_energy_with_spin_orbit_eV_per_atom": -0.227, "band_gap_with_spin_orbit_eV": 0.0, "states_at_fermi_level_with_spin_orbit_per_eV_per_atom": 0.31, "dimensions_of_bonding": 3, "is_polar": false, "nearest_neighbours_Å": {"Zn–Zn": 2.54, "Au–Zn": 2.62, "Zr–Zn": 2.83}, "neighbours": {"Zr": "8 Zn (4 at 2.83, 2 at 2.89 and 2 at 3.03 Å) and 4 Au at 2.94 Å", "Au": "10 Zn at 2.62 to 3.05 Å and 2 Zr at 2.94 Å", "Zn1": "8 Zn at 2.54 to 2.92 Å, 3 Au (1 at 2.62 and 2 at 3.05 Å) and 1 Zr at 2.89 Å [cuboctahedron]", "Zn2": "9 Zn at 2.54 to 2.92 Å and 3 Au (1 at 2.88 and 2 at 2.99 Å)", "Zn3": "4 Au (2 at 2.65, 1 at 2.68 and 1 at 2.89 Å), 3 Zn (1 at 2.68 and 2 at 2.76 Å) and 3 Zr (2 at 2.83 and 1 at 3.03 Å)"}, "lowest_mixture_of_other_formulas": [{"formula": "AuZn3", "space_group": "Pm-3n", "share_of_atoms": 0.474, "formation_energy_eV_per_atom": -0.18, "structure_is_from": "the Materials Project"}, {"formula": "ZrAuZn2", "space_group": "Cmcm", "share_of_atoms": 0.385, "formation_energy_eV_per_atom": -0.426, "structure_is_from": "Alexandria"}, {"formula": "Zr2AuZn16", "space_group": "R3m", "share_of_atoms": 0.141, "formation_energy_eV_per_atom": -0.216, "structure_is_from": "Alexandria"}], "energy_above_that_mixture_meV_per_atom": 65, "lower_form_from_a_second_start": {"space_group": "C2/m", "cell": {"a": 7.63, "b": 4.429, "c": 8.637, "beta": 93.84}, "sites": [["Zr", "2a", 0, 0, 0], ["Au", "4i", 0.3182, 0, 0.8264], ["Zn", "4i", 0.0149, 0, 0.342], ["Zn", "4i", 0.3335, 0, 0.5216], ["Zn", "4i", 0.3478, 0, 0.1767]]}}, "notes_on_the_results": {"notes": ["Started from a learned potential's guess instead, DFT relaxes the crystal into another form, with space group C2/m and 16.18 Å³ per atom, which is 11 meV per atom lower, and which the energy above the hull doesn't count.", "Neighbours in that form: Zr has 6 Au (2 at 2.94 and 4 at 2.97 Å) and 8 Zn (2 at 2.95 and 6 at 2.97 Å). Au has 8 Zn at 2.55 to 3.02 Å and 3 Zr (1 at 2.94 and 2 at 2.97 Å). Zn1 has 10 Zn at 2.73 to 3.08 Å, 3 Au (1 at 2.84 and 2 at 2.98 Å) and 1 Zr at 2.95 Å. Zn2 has 10 Zn at 2.57 to 3.08 Å and 1 Au at 2.64 Å. Zn3 has 4 Au (3 at 2.55 and 1 at 3.02 Å), 4 Zn (2 at 2.89, 1 at 2.99 and 1 at 3.00 Å) and 3 Zr at 2.97 Å. The shortest Au–Au distance is 3.92 Å.", "The other values and the later notes are of the crystal, and not of that form.", "No lower state came from starting with parallel or opposed spins."]}, "run_times": {"relaxation_and_ground_state": ["The learned potential PET-MAD, first guess at the structure, which DFT may not use (9 atoms): 16 s on 4 vCPUs (AMD EPYC).", "Our DFT code, r²SCAN single point, 8 runs (9 atoms): from 12 s (240 k-points, light settings) to 16 s (288 k-points, light settings) on 4 vCPUs (AMD EPYC), summing to 1.9 min.", "Our DFT code, r²SCAN single point, 17 runs: from 8 s (9 atoms, 240 k-points, spin-polarised, light settings) to 28 s (18 atoms, 144 k-points, spin-polarised, light settings) on 16 vCPUs (AMD EPYC), summing to 4.4 min.", "Our DFT code, r²SCAN relaxation, 5 runs (9 atoms): from 10 s (120 k-points, 5 steps) to 22 s (648 k-points, 5 steps) on 16 vCPUs (AMD EPYC), summing to 84 s.", "Our DFT code, r²SCAN single point with band energies (9 atoms, 300 k-points, bands at 414 k-points): 22 s on 16 vCPUs (AMD EPYC).", "Our DFT code, r²SCAN single point with density of states (9 atoms, 144 k-points, 1,152-point k-mesh for the density of states): 10 s on 16 vCPUs (AMD EPYC).", "Our DFT code, r²SCAN+SOC single point with density of states (9 atoms, 144 k-points, 1,152-point k-mesh for the density of states): 35 s on 16 vCPUs (AMD EPYC).", "Together these used 2.0 vCPU-hours."]}}